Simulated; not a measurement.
{"formula": "Cs2NaAcI6", "space_group": "Fm-3m", "property": "relaxed structure and formation energy", "method": {"name": "r²SCAN+rVV10", "program": "our DFT code", "known_error": "On compounds with a large volume per atom in our tests, it missed measured formation enthalpies by 0.06 eV per atom and volumes by 1.7% on average."}, "notes": ["A learned potential took the relaxation's first steps, and DFT finished it. No distortion of lower symmetry was looked for, except any that an order of spins or orbitals brings, so the crystal may be unstable against one.", "The values with spin–orbit coupling rest on a further run, with no atom moved. All the others leave it out. In our tests on six compounds, our DFT code and VASP differed by 0.01 eV per atom on average in the coupling's effect on the formation energy.", "The hull is built from a list of measured and predicted phases of these elements, in the same method. Most of those were relaxed by a learned potential and then loosely by DFT, which in a few left the potential's cell as it was.", "The formation energy is relative to bcc Cs, bcc Na, fcc Ac and solid I₂.", "Our list of phases has no other structure of this formula, so none was compared.", "Actinium has no stable isotope, so this crystal is radioactive.", "The gap of a halide in r²SCAN+rVV10 is typically 25 to 35% too narrow, by our tests.", "With spin–orbit coupling a gap in r²SCAN+rVV10 is usually too narrow, so it needn't be nearer the real one than the gap without."], "values": {"formation_energy_eV_per_atom": -1.71, "energy_above_hull_meV_per_atom": 69, "cohesive_energy_eV_per_atom": 3.23, "band_gap_eV": 4.15, "gap_is_direct": true, "least_direct_gap_eV": 4.15, "density_g_per_cm3": 4.31, "volume_Å3_per_atom": 49.16, "magnetic_order": "none", "formation_energy_with_spin_orbit_eV_per_atom": -1.694, "band_gap_with_spin_orbit_eV": 3.9, "least_direct_gap_with_spin_orbit_eV": 3.9, "dimensions_of_bonding": 3, "is_polar": false, "nearest_neighbours_Å": {"Na–I": 3.06, "Ac–I": 3.21, "Cs–I": 4.43}, "neighbours": {"Cs": "12 I at 4.43 Å [CsI₁₂ cuboctahedron]", "Na": "6 I at 3.06 Å [NaI₆ octahedron]", "Ac": "6 I at 3.21 Å [AcI₆ octahedron]", "I": "1 Na at 3.06 Å, 1 Ac at 3.21 Å and 4 Cs at 4.43 Å"}, "lowest_mixture_of_other_formulas": [{"formula": "Cs2AcI5", "space_group": "Pnma", "share_of_atoms": 0.8, "formation_energy_eV_per_atom": -1.855, "structure_is_from": "Alexandria"}, {"formula": "NaI", "space_group": "Fm-3m", "share_of_atoms": 0.2, "formation_energy_eV_per_atom": -1.472, "structure_is_from": "the Materials Project"}], "energy_above_that_mixture_meV_per_atom": 69}, "structure": {"cell": {"a": 12.528}, "sites": [["Cs", "8c", 0.25, 0.25, 0.25], ["Na", "4a", 0, 0, 0], ["Ac", "4b", 0.5, 0.5, 0.5], ["I", "24e", 0.244, 0, 0]], "relaxed_in": "r²SCAN+rVV10", "before_relaxation": {"source": "a guess, made by putting other elements into another crystal's structure, and relaxing or resizing it with learned potentials", "space_group": "Fm-3m", "cell": {"a": 12.636}, "sites": [["Cs", "8c", 0.25, 0.25, 0.25], ["Na", "4a", 0, 0, 0], ["Ac", "4b", 0.5, 0.5, 0.5], ["I", "24e", 0.2433, 0, 0]]}}, "notes_on_the_results": {"notes": ["Through its 6 I, Na shares corners with 6 Ac. Through its 6 I, Ac shares corners with 6 Na. That count leaves out Cs.", "The relaxed crystal is itself among the listed phases, one built by analogy with a form of Cs₂NaPrI₆.", "No moments survive from a start with parallel spins.", "The band gap is direct, at Γ."]}, "run_times": {"relaxation_and_ground_state": ["The learned potential PET-MAD, first guess at the structure, which DFT may not use (10 atoms): 6 s on 4 vCPUs (Intel Xeon).", "Our DFT code, r²SCAN+rVV10 single point, 2 runs (10 atoms): 41 s (16 k-points) and 92 s (3×3×3 k-mesh, spin-polarised) on 4 vCPUs (Intel Xeon).", "Our DFT code, r²SCAN+rVV10 relaxation (10 atoms, 3×3×3 k-mesh, 8 steps): 3.5 min on 4 vCPUs (Intel Xeon).", "Our DFT code, r²SCAN+rVV10 relaxation (10 atoms, 5×5×5 k-mesh, 2 steps): 25 s on 16 vCPUs (Intel Xeon).", "Our DFT code, r²SCAN+rVV10 single point with band energies, 2 runs (10 atoms, 3×3×3 k-mesh): 46 s (bands at 2 k-points) and 68 s (bands at 22 k-points) on 4 vCPUs (Intel Xeon).", "Our DFT code, r²SCAN+rVV10+SOC single point with band energies, 2 runs (10 atoms, 16 k-points): 57 s (bands at 6 k-points) and 2.5 min (with a search for the band edges over many further k-points) on 16 vCPUs (Intel Xeon).", "Together these used 92 vCPU-minutes."]}}